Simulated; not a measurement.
{"formula": "Mg2Ge3O8", "space_group": "C2/m", "property": "point defect", "of": {"defect": "Fe on Mg's site"}, "method": {"name": "HSE06 supercell at one k-point, with the atoms held where r²SCAN left them after a search in PBEsol, and corrected for its size", "program": "VASP 6.6.1, with our DFT code for the band gap and the permittivities, and pydefect 0.10.1 for the correction", "known_error": "Twelve levels of V to Ni in five semiconductors, none an oxide or halide, lay 0.2 eV too near the valence band on average and up to 0.75."}, "notes": ["Charges from +2 to −2 were calculated, in a supercell of 78 atoms whose images lie 9.8 Å apart. There, at one mean-value k-point, away from Γ, VASP relaxed 26 defect structures with PBEsol, and then, with r²SCAN, the best at each charge that the defect held. A relaxation stops, often at its first step in the second functional, once it is predicted to gain under 4 meV more in the first or 8 meV in the second, and that gain is counted. One that runs out of steps may have up to 50 meV left. The size correction (after Kumagai and Oba) uses a static permittivity of 7.5 to 10.8 by axis.", "VASP then ran HSE06 on four of the defect's structures and on the perfect cell, with the atoms held. Those are the states that were stable in r²SCAN or might become so, with any other spin that lay lowest in PBEsol but that neither of the two could hold, and the hybrid hasn't tested any other charge. The valence-band top is the perfect cell's highest level, moved by r²SCAN's step from its k-point to the true top, and the gap of 5.3 eV is HSE06's by our DFT code.", "An electron that might trap itself beside it wasn't sought. Only the nearest neighbours are listed, so longer bonds may be left out.", "The remaining notes are on the crystal's structure and ground state.", "The gap in r²SCAN is typically 20 to 30% too narrow, by our tests."], "caution": "Some of these results are doubtful; see the notes after them.", "values": {"host_band_gap_eV": 5.32, "stable_charges": [2, 1, 0], "transition_levels": [{"charges": "+2/+1", "above_valence_band_eV": 0.01, "below_conduction_band_eV": 5.3}, {"charges": "+1/0", "above_valence_band_eV": 2.81, "below_conduction_band_eV": 2.5}]}, "structure": {"cell": {"a": 9.912, "b": 5.691, "c": 4.882, "beta": 102.67}, "sites": [["Mg", "4i", 0.2874, 0, 0.8953], ["Ge", "2a", 0, 0, 0], ["Ge", "4h", 0, 0.2603, 0.5], ["O", "4i", 0.0999, 0, 0.3728], ["O", "4i", 0.3946, 0, 0.5992], ["O", "8j", 0.1135, 0.2262, 0.8697]], "relaxed_in": "r²SCAN", "starting_structure": "a calculated one from the Alexandria database"}, "ground_state": {"method": "r²SCAN", "program": "our DFT code", "energy_above_hull_meV_per_atom": 37, "magnetic_order": "none"}, "notes_on_the_results": {"notes": ["As the Fermi level rises through the gap, the defect's charge goes from +2 to +1, then 0. (+2/+1) lies 0.01 eV above the valence-band top and 5.30 eV below the conduction-band bottom. (+1/0) lies 2.81 eV above the valence-band top and 2.50 eV below the conduction-band bottom. No negative state was found to be stable in the gap.", "Counting from the valence-band top, the study from r²SCAN's energies, in the same gap, has (+2/+1) at 0.75 eV; (+1/0) at 3.23 eV.", "At a charge of 0, with four unpaired electrons and 95% of the atoms' spin on one Fe, it has 5 O at 1.94 to 2.16 Å, where Mg had 5 O at 1.97 to 2.13 Å. At a charge of +1, with five unpaired electrons and 87% of the atoms' spin on one Fe, it has 5 O at 1.88 to 2.09 Å, where Mg had 5 O at 1.97 to 2.13 Å. At a charge of +2, with four unpaired electrons and 88% of the atoms' spin on one Fe, it has 5 O at 1.88 to 1.96 Å, where Mg had 5 O at 1.97 to 2.13 Å.", "In HSE06 some of the charge is in a band at a charge of −2, so that state is left out.", "Where Fe has a partly filled d or f shell, its levels are less sure, since its structures and spins come from semilocal functionals, and a hybrid too can misplace such a shell. That near the valence-band top, and at so high a charge, (+2/+1) may not lie in the gap at all, given the error of the correction for the cell's size.", "In the study in r²SCAN, the last hole at a charge of +2 is bound hardly more deeply, if at all, than one that traps itself in the perfect crystal, which gains 0.92 eV with its self-interaction avoided. So it may belong or pass to the host, and that charge may not be stable. HSE06 often makes so wide a gap too narrow, by a few tenths of an eV or, in the widest, by over 2 eV, so levels may lie further from one edge or both than is given, and one just inside the true gap may be missed."]}, "run_times": {"this_property": ["Our DFT code, r²SCAN single point (13 atoms, 64 k-points): 5 s on 4 vCPUs (AMD EPYC 9R45).", "Our DFT code, HSE06 single point with band energies (13 atoms, 48 k-points, bands at 1 k-point): 29 s on 16 vCPUs (AMD EPYC).", "Our DFT code, r²SCAN single point with band energies (13 atoms, 150 k-points, bands at 4 k-points): 8 s on 4 vCPUs (Intel Xeon Platinum 8488C).", "Our DFT code, r²SCAN DFPT Γ-point phonons, permittivity and Born charges with their ground state (13 atoms, 64 k-points, further k-points of its own for the field's response): 82 s on 4 vCPUs (Intel Xeon Platinum 8259CL).", "pydefect, finite-size charge corrections, 29 runs: 2 to 3 s each on 4 vCPUs (AMD EPYC), summing to 69 s.", "Its runs, timed or not, include those on the perfect crystal, and the semilocal search for the defect's structures."]}}